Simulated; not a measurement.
{"formula": "Ra2MgAs2", "space_group": "Ibam", "property": "refractive index and optical absorption", "method": {"name": "r²SCAN+rVV10 by independent particles, moved to HSE06's gap, without excitons, local fields, phonons or spin–orbit coupling", "program": "dft", "known_error": "In our tests on 54 crystals with direct gaps over 1.2 eV, it missed the refractive index measured below the gap by 3% on average, while Abbe numbers were about a quarter too high, and absorption near the edge was often only half the measured."}, "notes": ["The onsets share the error of HSE06's gap. In our tests on 150 semiconductors to which it gave 1 to 4 eV, HSE06 missed the measured gap by 0.3 eV on average, and was up to about 1 eV too narrow in ionic ones.", "Coordinates of k are in the reciprocal axes of the conventional cell.", "The remaining notes are on the crystal's structure and ground state.", "Nearly all the compounds of Ra from which the hull is built are copies of like elements' compounds, so a missing competing phase is likelier than usual."], "caution": "Some of these results are doubtful; see the notes after them.", "structure": {"cell": {"a": 7.274, "b": 13.795, "c": 6.738}, "sites": [["Ra", "8j", 0.1769, 0.3565, 0], ["Mg", "4a", 0, 0, 0.25], ["As", "8j", 0.2051, 0.1073, 0]], "relaxed_in": "r²SCAN+rVV10", "starting_structure": "a guess, made by putting other elements into another crystal's structure, with its cell estimated from like compounds, by learned potentials and a fit to DFT's volumes"}, "values": {"refractive_index_at_long_wavelengths": 2.85, "electronic_permittivity": 8.11, "refractive_index_at_589_nm": 3.47, "refractive_index_at_589_nm_by_polarisation": {"along a": 3.35, "along b": 3.46, "along c": 3.59}, "birefringence_at_long_wavelengths": 0.126, "birefringence_at_589_nm": 0.246, "abbe_number": null, "onset_of_direct_absorption_at_1_per_μm_eV": 1.42, "onset_above_band_gap_eV": 0.11, "onset_of_direct_absorption_at_10_per_μm_eV": 2.28, "direct_absorption_at_589_nm_per_μm": 4.7, "efficiency_of_an_ideal_solar_cell_0.5_μm_thick_by_direct_absorption_percent": 28.5}, "ground_state": {"method": "r²SCAN+rVV10", "program": "dft", "energy_above_hull_meV_per_atom": 0, "magnetic_order": "none"}, "notes_on_the_results": {"notes": ["Every transition is moved up by 0.31 eV, which makes the least direct gap 1.31 eV, as in HSE06. That is also its band gap.", "The transition across r²SCAN+rVV10's least direct gap, at the zone-boundary point k = (0, 1, 0), is allowed: its Kane energy 2|p|²/m is 1.11 eV, as a mean over polarisations (0.00 along a, 0.00 along b and 3.3 along c).", "Some polarisation reaches 1 per μm at 1.32 eV, and at 1.80 eV all of them do, a spread of 0.48 eV. By axis, it is first reached at 1.80 eV along a, 1.79 eV along b and 1.32 eV along c.", "Up to 8 eV, the mean ε₂, smoothed by 0.1 eV, has a peak of 10 at 3.6 eV.", "Light of 589 nm lies above the direct gap, so the index there is the real part of a complex one, which we haven't tested and which can change fast with the wavelength. The mean index rises by 0.4965 from 656 to 486 nm, for an Abbe number of 5.0, which doesn't count, since the crystal absorbs at or near those wavelengths.", "Sunlight (AM1.5G) offers 35.6 mA/cm² above the band gap of 1.31 eV, of which a film 500 nm thick on a mirror, with no reflection at its front, absorbs 30.6. With only the radiative loss of a perfect absorber with that gap, a film's efficiency would be 28.5%.", "The remaining notes are on the crystal's structure and ground state.", "At its size, the gap in r²SCAN+rVV10 is typically 20 to 40% too narrow, by our tests, and can be under half the real one."]}, "run_times": {"this_property": ["HSE06 single point with band energies (10 atoms, 48 k-points, bands at 2 k-points): 15 s on 32 vCPUs (AMD EPYC).", "r²SCAN+rVV10 single point with independent-particle optics, 2 runs (10 atoms, 48 k-points): 28 s (1 k-point for the optics, 37 empty bands) and 4.5 min (79 empty bands, k·p interpolation between the k-points) on 4 vCPUs (AMD EPYC).", "Together these used 28 vCPU-minutes."]}}